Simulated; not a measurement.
{"formula": "Ti2FePd", "space_group": "P4/mmm", "property": "relaxed structure and formation energy", "method": {"name": "r²SCAN", "program": "dft", "known_error": "On magnetic metals in our tests, it missed measured formation enthalpies by 0.08 eV per atom and volumes by 2% on average. Its competing phases and elements may have used any of our builds. Put on one zero, their energies agreed within 0.13 meV per atom in nine of ten, but about one magnetic run in fifty ended in another state."}, "notes": ["A learned potential took the relaxation's first steps, and DFT finished it. No distortion of lower symmetry was looked for, except any that an order of spins or orbitals brings, so the crystal may be unstable against one.", "The hull is built from a list of measured and predicted phases of these elements, in the same method. Most of those were relaxed by a learned potential and then loosely by DFT, which in a few left the potential's cell as it was.", "In our tests the cohesive energies of 22 transition metals missed by 0.4 eV per atom on average, and a compound carries its elements' errors in proportion.", "The states at the Fermi level are averaged over about 0.1 eV.", "The formation energy is relative to ω-Ti (lower in r²SCAN than its usual form), ferromagnetic bcc Fe and fcc Pd (ferromagnetic in r²SCAN, unlike the real metal; the moments lower that metal by about 10 meV per Pd atom).", "Our list of phases has no other structure of this formula, so none was compared.", "r²SCAN puts the magnetic metals Cr, Fe and Co too low in energy beside many of their compounds, so one that has been made can seem unstable, most of all where that element is among its competing phases. In our tests, the formation energies of CoSb, Co₂P, Zr₂Co, HfCo₂, FeGe, FeSi and Cr₃Si lay about 0.1 to 0.2 eV per atom above measured ones, but those of Pt's alloys with Cr or Fe (CrPt₃, FePt, FePt₃ and Fe₃Pt) lay about as far below.", "r²SCAN can give a metal moments that are too large, or that the real one lacks, and can choose the wrong order."], "caution": "Some of these results are doubtful; see the notes after them.", "structure": {"cell": {"a": 3.027, "c": 6.366}, "sites": [["Ti", "2g", 0, 0, 0.2278], ["Fe", "1c", 0.5, 0.5, 0], ["Pd", "1d", 0.5, 0.5, 0.5]], "relaxed_in": "r²SCAN", "before_relaxation": {"source": "a calculated one from the Alexandria database", "space_group": "P4/mmm", "cell": {"a": 2.878, "c": 6.93}, "sites": [["Ti", "2g", 0, 0, 0.2196], ["Fe", "1c", 0.5, 0.5, 0], ["Pd", "1d", 0.5, 0.5, 0.5]]}}, "values": {"formation_energy_eV_per_atom": -0.394, "energy_above_hull_meV_per_atom": 0, "cohesive_energy_eV_per_atom": 4.93, "band_gap_eV": 0.0, "states_at_fermi_level_per_eV_per_atom": 0.64, "unenhanced_sommerfeld_coefficient_mJ_per_K2_per_mol_of_atoms": 1.52, "density_g_per_cm3": 7.34, "volume_Å3_per_atom": 14.58, "magnetic_order": "antiferromagnetic", "kind_of_order_is_decided_in_this_method": true, "net_moment_μB_per_formula_unit": 0.0, "dimensions_of_bonding": 3, "is_polar": false, "nearest_neighbours_Å": {"Ti–Fe": 2.59, "Ti–Pd": 2.75}, "neighbours": {"Ti": "4 Fe at 2.59 Å, 4 Pd at 2.75 Å and 6 Ti (1 at 2.90, 4 at 3.03 and 1 at 3.47 Å)", "Fe": "8 Ti at 2.59 Å and 4 Fe at 3.03 Å", "Pd": "8 Ti at 2.75 Å and 4 Pd at 3.03 Å"}, "shortest_distances_of_other_pairs_Å": {"Fe–Pd": 3.18}, "lowest_mixture_of_other_formulas": [{"formula": "TiFe", "space_group": "Pm-3m", "share_of_atoms": 0.5, "formation_energy_eV_per_atom": -0.228, "structure_is_from": "the Materials Project"}, {"formula": "Ti2Pd3", "space_group": "Cmcm", "share_of_atoms": 0.312, "formation_energy_eV_per_atom": -0.616, "structure_is_from": "the Materials Project"}, {"formula": "Ti2Pd", "space_group": "I4/mmm", "share_of_atoms": 0.188, "formation_energy_eV_per_atom": -0.453, "structure_is_from": "the Materials Project"}], "energy_above_that_mixture_meV_per_atom": -3}, "notes_on_the_results": {"notes": ["Against the structure on which the magnetic orders were first compared, the lowest one's relaxation strains the crystal by up to 2.7%."]}, "run_times": {"relaxation_and_ground_state": ["The learned potential PET-OMat, first guess at the structure, which DFT may not use (4 atoms): 10 s on 4 vCPUs (AMD EPYC).", "r²SCAN single point, 10 runs (spin-polarised): from 11 s (4 atoms, 144 k-points) to 73 s (8 atoms, 400 k-points, light settings) on 4 vCPUs (AMD EPYC), summing to 4.0 min.", "r²SCAN relaxation, 2 runs (4 atoms, 648 k-points, spin-polarised): 10 s (2 steps) and 21 s (8 steps) on 4 vCPUs (AMD EPYC).", "r²SCAN relaxation, 4 runs (spin-polarised): from 14 s (8 atoms, 324 k-points, 6 steps) to 23 s (8 atoms, 324 k-points, 7 steps) on 16 vCPUs (AMD EPYC), summing to 72 s.", "r²SCAN single point, 14 runs (light settings): from 6 s (4 atoms, 810 k-points) to 24 s (8 atoms, 360 k-points, spin-polarised) on 4 vCPUs (AMD EPYC), summing to 3.4 min.", "r²SCAN single point, 3 runs (spin-polarised): from 20 s (16 atoms, 256 k-points, light settings) to 21 s (8 atoms, 1,800 k-points) on 16 vCPUs (AMD EPYC), summing to 62 s.", "r²SCAN single point with band energies (8 atoms, 1,800 k-points, bands at 198 k-points, spin-polarised): 43 s on 16 vCPUs (AMD EPYC).", "Together these used 79 vCPU-minutes."]}}